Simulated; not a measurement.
{"formula": "Y2Cu3AgGa4", "space_group": "P-4m2", "property": "Bader charges", "method": {"name": "r²SCAN, with Bader's analysis of the density", "program": "our DFT code", "known_error": "In our tests on over 100 crystals, our DFT code's and VASP's mean charges of an element differed by 0.01 e in the median, and by about 0.3 e at most, in perchlorates, where our DFT code's match a calculation with all the electrons."}, "notes": ["Sites are numbered by element in the order of the structure's list, and are given only where an element's atoms differ by 0.05 e or more.", "A Bader charge is not an oxidation state: in a salt it's usually smaller, and in an alloy it also counts how the atoms share the space.", "Our own script averages the atoms' charges, and gives any maximum of the density on a bond between two like atoms of a non-metal or metalloid to those atoms.", "Electrons between the atoms, as in an electride, count as an atom's unless the density has a maximum there."], "structure": {"cell": {"a": 4.12, "c": 10.271}, "sites": [["Y", "2g", 0, 0.5, 0.2569], ["Cu", "1a", 0, 0, 0], ["Cu", "2g", 0, 0.5, 0.6283], ["Ag", "1b", 0.5, 0.5, 0], ["Ga", "1c", 0.5, 0.5, 0.5], ["Ga", "1d", 0, 0, 0.5], ["Ga", "2g", 0, 0.5, 0.8571]], "relaxed_in": "r²SCAN", "starting_structure": "a calculated one from the Alexandria database"}, "values": {"mean_charges_e": {"Y": 1.73, "Cu": -0.61, "Ag": -0.63, "Ga": -0.24}, "charges_of_unlike_sites_e": {"Cu1": -0.34, "Cu2": -0.75, "Ga1": -0.17, "Ga2": -0.17, "Ga3": -0.32}, "mean_basin_volumes_Å3": {"Y": 16.2, "Cu": 16.8, "Ag": 20.5, "Ga": 17.8}}, "ground_state": {"method": "r²SCAN", "program": "our DFT code", "energy_above_hull_meV_per_atom": 27, "magnetic_order": "none"}, "run_times": {"this_property": ["Our DFT code, r²SCAN single point with Bader charges (10 atoms, 486 k-points): 47 s on 4 vCPUs (AMD EPYC)."]}}